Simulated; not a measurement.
{"formula": "YZr2Cu9", "space_group": "R-3m", "property": "orbital make-up of the electronic states", "method": {"name": "r²SCAN, with Löwdin's projections of the states", "program": "our DFT code", "known_error": "In our tests on 61 crystals, our DFT code and VASP agreed within 0.05 eV on a centre and 1 point on a share nine times in ten, but another choice of orbitals often changes a share by 10 to 60% of itself, and typically moves a centre by 0.1 eV, or by 0.3 for an early metal's d and 0.7 for a metal's p."}, "notes": ["Our DFT code projects the states on free atoms' orbitals, made orthogonal by Löwdin's method, and our own script averages over energy, so counts and shares are approximate.", "A shell's centre is the mean energy of the middle 80% of its filled states, over all its element's atoms, and its marks are the means around their 10% and 90% points. Its count includes its share of the bonds, so a formally empty shell has one too.", "Energies are from the Fermi level, and states are counted down to −12 eV, or −17 for Y 4d and Zr 4d. A shell may have gaps between its marks, so its centre is a mean and needn't be a level. Weight in a distant band can pull a mark far out, and the centre too.", "Densities of states are of both spins, and are converged to about 5%, except beside narrow peaks and in dips. Those at the Fermi level are averaged over about 0.1 eV, so beside a steep edge they take in its tail.", "The rest of the states lies in shells that aren't named, such as most elements' outer s, or in no orbital, as between the atoms. Most metals' empty p shells aren't projected on, so their neighbours' counts and shares take in part of that weight.", "The d shell of Y is wide enough to take in part of the neighbours' states, so its weight in the filled states and at the Fermi level can be too high.", "The remaining notes are on the crystal's structure and ground state.", "r²SCAN can give a metal moments that are too large, or that the real one lacks, and can choose the wrong order."], "caution": "The crystal's structure or ground state is in some doubt; see the notes after the results.", "structure": {"cell": {"a": 5.011, "c": 24.41}, "sites": [["Y", "3a", 0, 0, 0], ["Zr", "6c", 0, 0, 0.1444], ["Cu", "3b", 0, 0, 0.5], ["Cu", "6c", 0, 0, 0.3325], ["Cu", "18h", 0.1663, 0.8337, 0.2496]], "relaxed_in": "r²SCAN", "starting_structure": "a calculated one from the Alexandria database"}, "values": {"filled_shells": {"Y 4d": {"electrons_per_atom": 2.2, "centre_eV": -2.7, "lower_mark_eV": -5.5, "upper_mark_eV": -0.2}, "Zr 4d": {"electrons_per_atom": 3.3, "centre_eV": -1.94, "lower_mark_eV": -4.8, "upper_mark_eV": -0.2}, "Cu 3d": {"electrons_per_atom": 9.7, "centre_eV": -3.23, "lower_mark_eV": -4.4, "upper_mark_eV": -2.1}}, "states_at_the_fermi_level_per_eV_per_atom": 0.71, "mean_states_per_eV_per_atom_in_ranges_from_the_fermi_level": {"−1.5 to 0 eV": 0.56, "−0.3 to 0 eV": 0.75, "0 to 0.3 eV": 0.64, "0 to 1.5 eV": 0.61}, "shares_at_the_fermi_level_percent": {"Zr 4d": 35, "Cu 3d": 19, "Y 4d": 14, "the rest": 33}, "states_at_the_fermi_level_per_eV_per_atom_of_its_element": {"Y 4d": 1.18, "Zr 4d": 1.48, "Cu 3d": 0.18}}, "ground_state": {"method": "r²SCAN", "program": "our DFT code", "energy_above_hull_meV_per_atom": 45, "magnetic_order": "antiferromagnetic", "kind_of_order_is_decided_in_this_method": false}, "notes_on_the_results": {"notes": ["Within 1.5 eV of the Fermi level the density of states, per eV and atom and averaged over about 0.1 eV, is highest (0.82) at +1.00 eV. It stays above half of that from −1.13 to +1.33 eV. Within 1.5 eV of the Fermi level it is lowest (0.31) at the upper end of that range.", "The remaining notes are on the crystal's structure and ground state.", "The magnetic order is undecided, since the lowest states are too close to rank with confidence."]}, "run_times": {"this_property": ["Our DFT code, r²SCAN single point with density of states (24 atoms, 8×8×8 k-mesh, 15×15×15 k-mesh for the density of states, spin-polarised): 9.1 min on 16 vCPUs (Intel Xeon)."]}}